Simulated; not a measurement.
{"formula": "Pd2Cu5Au", "space_group": "I4/mmm", "property": "relaxed structure and formation energy", "method": {"name": "r²SCAN", "program": "dft", "known_error": "On alloys and other crystals with few anions or none in our tests, it missed measured formation enthalpies by 0.05 eV per atom and volumes by 1.5% on average. Its competing phases and elements may have used any of our builds. Put on one zero, their energies agreed within 0.13 meV per atom in nine of ten, but about one magnetic run in fifty ended in another state."}, "notes": ["A learned potential took the relaxation's first steps, and DFT finished it. No distortion of lower symmetry was looked for, except any that an order of spins or orbitals brings, so the crystal may be unstable against one.", "The values with spin–orbit coupling rest on a further run, with no atom moved. All the others leave it out.", "The hull is built from a list of measured and predicted phases of these elements, in the same method. Most of those were relaxed by a learned potential and then loosely by DFT, which in a few left the potential's cell as it was.", "In our tests the cohesive energies of 22 transition metals missed by 0.4 eV per atom on average, and a compound carries its elements' errors in proportion.", "The states at the Fermi level are averaged over about 0.1 eV.", "A label such as Cu1 counts that element's sites, in the structure's order.", "The formation energy is relative to fcc Pd (ferromagnetic in r²SCAN, unlike the real metal; the moments lower that metal by about 10 meV per Pd atom), fcc Cu and fcc Au.", "Our list of phases has no other structure of this formula, so none was compared."], "values": {"formation_energy_eV_per_atom": -0.094, "energy_above_hull_meV_per_atom": 26, "cohesive_energy_eV_per_atom": 3.98, "band_gap_eV": 0.0, "states_at_fermi_level_per_eV_per_atom": 0.29, "unenhanced_sommerfeld_coefficient_mJ_per_K2_per_mol_of_atoms": 0.67, "density_g_per_cm3": 11.43, "volume_Å3_per_atom": 13.21, "magnetic_order": "none", "formation_energy_with_spin_orbit_eV_per_atom": -0.1, "band_gap_with_spin_orbit_eV": 0.0, "states_at_fermi_level_with_spin_orbit_per_eV_per_atom": 0.29, "dimensions_of_bonding": 3, "is_polar": false, "nearest_neighbours_Å": {"Cu–Au": 2.62, "Cu–Cu": 2.62, "Pd–Cu": 2.62}, "neighbours": {"Pd": "10 Cu (8 at 2.62 and 2 at 2.73 Å) and 2 Au at 2.73 Å [cuboctahedron]", "Cu1": "8 Cu at 2.62 Å and 4 Pd at 2.73 Å [cuboctahedron]", "Cu2": "6 Cu (2 at 2.62 and 4 at 2.73 Å), 4 Pd at 2.62 Å and 2 Au at 2.62 Å [cuboctahedron]", "Au": "8 Cu at 2.62 Å and 4 Pd at 2.73 Å [cuboctahedron]"}, "shortest_distances_of_other_pairs_Å": {"Pd–Pd": 3.55}, "lowest_mixture_of_other_formulas": [{"formula": "PdCu2Au", "space_group": "I4/mmm", "share_of_atoms": 0.5, "formation_energy_eV_per_atom": -0.14, "structure_is_from": "OQMD"}, {"formula": "PdCu3", "space_group": "P4/mmm", "share_of_atoms": 0.5, "formation_energy_eV_per_atom": -0.102, "structure_is_from": "the Materials Project"}], "energy_above_that_mixture_meV_per_atom": 26}, "structure": {"cell": {"a": 5.454, "c": 7.103}, "sites": [["Pd", "4c", 0, 0.5, 0], ["Cu", "2a", 0, 0, 0], ["Cu", "8f", 0.25, 0.25, 0.25], ["Au", "2b", 0, 0, 0.5]], "relaxed_in": "r²SCAN", "before_relaxation": {"source": "a calculated one from the Alexandria database", "space_group": "I4/mmm", "cell": {"a": 5.55, "c": 7.125}, "sites": [["Pd", "4c", 0, 0.5, 0], ["Cu", "2a", 0, 0, 0], ["Cu", "8f", 0.25, 0.25, 0.25], ["Au", "2b", 0, 0, 0.5]]}}, "notes_on_the_results": {"notes": ["The relaxed crystal is itself among the listed phases, one from Alexandria.", "No lower state came from starting with parallel spins."]}, "run_times": {"relaxation_and_ground_state": ["The learned potential PET-MAD, first guess at the structure, which DFT may not use (8 atoms): 13 s on 4 vCPUs (AMD EPYC).", "r²SCAN single point, 5 runs (8 atoms): from 8 s (7×7×7 k-mesh, light settings) to 19 s (10×10×10 k-mesh) on 4 vCPUs (AMD EPYC), summing to 60 s.", "r²SCAN relaxation (8 atoms, 7×7×7 k-mesh, 6 steps): 16 s on 4 vCPUs (AMD EPYC).", "r²SCAN single point with band energies (8 atoms, 432 k-points, bands at 194 k-points): 27 s on 4 vCPUs (AMD EPYC).", "r²SCAN single point with density of states (8 atoms, 6×6×6 k-mesh, 12×12×12 k-mesh for the density of states): 22 s on 4 vCPUs (AMD EPYC).", "r²SCAN+SOC single point with density of states (8 atoms, 6×6×6 k-mesh, 12×12×12 k-mesh for the density of states): 19 s on 16 vCPUs (AMD EPYC).", "Together these used 14 vCPU-minutes."]}}